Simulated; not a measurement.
{"material": "SrCuP", "space_group": "P6_3/mmc (194)", "method": "Plane-wave PAW DFT in our DFT code, on a perfect, fully ordered crystal, which may really be disordered, or stable only at another pressure or temperature. The main method, r²SCAN, relaxed it at 0 K within its space group, and searched its primitive cell for a lower electronic or magnetic state. Its Fermi surface is in r²SCAN, PBEsol, LAK (the meta-GGA of Lebeda, Aschebrock and Kümmel), HSE06 and r²SCAN with spin–orbit coupling, all from that structure and any moments, with no further search. Spin–orbit coupling is left out unless it's named. The interpolated bands were cut into sheets at a row of energies, for a thermal mean at 295 K, and Chambers's formula was summed over the electrons' semiclassical orbits on them, without magnetic breakdown. Except in any section on phonons, the scattering isn't calculated. Every state is assumed to have either the same mean free path λ or the same relaxation time, whose size then cancels from the weak-field Hall coefficient.", "definitions": "The Hall tensor R is that of E = (R B) × J, and is negative for electrons. Its mean is a third of its trace. The Hall density is 1/|eR|, from that mean, and counts the carriers only for a single round pocket. ρλ is the resistivity times an equal path, and its mean is that of the mean conductivity. The Hall mobility is the size of the mean R over the mean resistivity, so in an anisotropic metal it mixes directions. It's left out where the anisotropy is extreme, or puts it above the mobility for every choice of axes. The ballistic conductance is per area of the named plane. x lies along a, y in the plane of a and b, and z at right angles to both.", "tests": "Our tests, as shares of a Hall tensor's largest component (or of 0.5e-10 m³/C, if that is more), for assumed scattering: in the main method, finer meshes and sheets moved about 4,000 metals' tensors at 0 K by a median 0.3%, about one in 100 by over 10%, and the worst by 56%. Our own sum over the triangles stands in for the orbits where the usual sheets failed, where ρλ differs over tenfold between directions, or where the tensors at 0 and 295 K lie very far apart. In PBEsol, VASP with BoltzTraP2 repeated 131 cells of up to 8 atoms within a median 2.5% for equal paths and 5% for equal times, though a tenth were over about 20% off, and the worst 73%. The finer settings moved the mean transverse magnetoresistance at 100 T nm by a median 0.3% of itself and up to 20%, where it's over 0.001%. HSE06's k-mesh is twice as coarse as the others', and neither it nor the phonons' meshes were tested.", "lab_check": "Our Hall coefficients missed their lab check, which was fixed beforehand for equal paths. In 15 nonmagnetic compounds at room temperature, two of them silicides and none an aluminide, the main method's differed from the measured ones by a median 59%, with one sign wrong, and 5 of 14 elements' signs were wrong too. For equal times the compounds' differed by 57%, with no sign wrong. With the phonons' own scattering they differed by 39%, with no sign wrong, in the 14 that gave a value. Most of the measurements are of films or were read off figures, and three doubtful ones were left out. Other studies of three of our worst misses, which we looked for only afterwards, differ from those used by up to tenfold and lie nearer to ours, so these figures may overstate our errors up to twofold.", "series": ["Crystals in P6_3/mmc with 2 Cu, 2 P and 2 X in the primitive cell: Hall coefficients"], "doubts": ["Some of these results are doubtful; see the notes after them."], "with_the_phonons'_scattering": "Its phonons weren't calculated, so its stability is unchecked too.", "Hall_coefficient_at_295_K_for_assumed_scattering_1e-10_m3_C": {"r²SCAN": {"equal_mean_free_paths": {"field along a": -70.7, "field along c": 114.0, "mean": -9.31}, "equal_relaxation_times": {"field along a": 298.0, "field along c": 622.0, "mean": 406.0}}, "PBEsol": {"equal_mean_free_paths": {"field along a": -37.5, "field along c": 9.34, "mean": -21.9}, "equal_relaxation_times": {"field along a": 47.9, "field along c": 135.0, "mean": 77.1}}, "r²SCAN with spin–orbit coupling": {"equal_mean_free_paths": {"field along a": -80.8, "field along c": 105.0, "mean": -19.0}, "equal_relaxation_times": {"field along a": 283.0, "field along c": 556.0, "mean": 374.0}}}, "no_result": {"LAK": "It has a gap, or at least no Fermi surface that could be resolved at 0 K.", "HSE06": "It has a gap, or at least no Fermi surface that could be resolved at 0 K."}, "its_mean_for_equal_paths": {"sign": "All 3 methods with a value have it negative, though they share that assumption.", "range_across_methods_1e-10_m3_C": 12.6, "as_percent_of_their_mean_size": 75.0, "equal_times_give_the_opposite_sign_in": ["r²SCAN", "PBEsol", "r²SCAN with spin–orbit coupling"]}, "by_band_in_r²SCAN_for_equal_paths": {"about": "The bands near the Fermi level, upwards in energy, but for those with next to no part. Two that a screw axis sticks together on a face of the zone count as one.", "bands": [{"percent_of_the_conductivity": 52.0, "part_of_the_mean_Hall_coefficient_1e-10_m3_C": 310.0}, {"percent_of_the_conductivity": 48.0, "part_of_the_mean_Hall_coefficient_1e-10_m3_C": -319.0}]}, "magnetoresistance": {"about": "The rise of the resistivity in a field, in % and to no finer than 0.001, for equal paths. It depends only on the field times the path. A mean is over fields and currents along x, y and z. These values have no lab check.", "transverse_mean": {"r²SCAN": {"100 T nm": 3.6, "1000 T nm": 220.0}, "PBEsol": {"100 T nm": 1.6, "1000 T nm": 110.0}, "r²SCAN with spin–orbit coupling": {"100 T nm": 3.6, "1000 T nm": 220.0}}, "longitudinal_mean": {"r²SCAN": {"100 T nm": 0.12, "1000 T nm": 1.8}, "PBEsol": {"100 T nm": 0.056, "1000 T nm": 1.4}, "r²SCAN with spin–orbit coupling": {"100 T nm": 0.12, "1000 T nm": 1.8}}, "in_r²SCAN_at_100_T_nm": {"field along x": {"current along x": 0.14, "current along y": 2.1, "current along z": 2.5}, "field along y": {"current along x": 2.1, "current along y": 0.13, "current along z": 2.5}, "field along z": {"current along x": 6.2, "current along y": 6.2, "current along z": 0.082}}}, "Fermi_surface": {"r²SCAN": {"rho_lambda_1e-16_ohm_m2": {"along a": 265.0, "along c": 871.0, "mean": 345.0}, "mean_speed_1e5_m_s": 2.96, "ballistic_conductance_1e15_S_m2": {"(0001)": 0.0119, "(10-10)": 0.0255, "(11-20)": 0.0255, "(10-11)": 0.024}}, "PBEsol": {"rho_lambda_1e-16_ohm_m2": {"along a": 87.9, "along c": 284.0, "mean": 114.0}, "mean_speed_1e5_m_s": 3.81, "ballistic_conductance_1e15_S_m2": {"(0001)": 0.0352, "(10-10)": 0.0768, "(11-20)": 0.0768, "(10-11)": 0.0726}}, "r²SCAN with spin–orbit coupling": {"rho_lambda_1e-16_ohm_m2": {"along a": 263.0, "along c": 878.0, "mean": 343.0}, "mean_speed_1e5_m_s": 2.89, "ballistic_conductance_1e15_S_m2": {"(0001)": 0.012, "(10-10)": 0.0257, "(11-20)": 0.0256, "(10-11)": 0.0242}}}, "at_0_K": {"Hall_coefficient_1e-10_m3_C": {"r²SCAN": {"equal_mean_free_paths": {"field along a": -224.0, "field along c": 1.86, "mean": -149.0}, "equal_relaxation_times": {"field along a": 429.0, "field along c": 850.0, "mean": 569.0}}, "PBEsol": {"equal_mean_free_paths": {"field along a": -42.9, "field along c": 4.62, "mean": -27.1}, "equal_relaxation_times": {"field along a": 50.3, "field along c": 140.0, "mean": 80.3}}, "LAK": "It has a gap, or at least no Fermi surface that could be resolved at 0 K.", "HSE06": "It has a gap, or at least no Fermi surface that could be resolved at 0 K.", "r²SCAN with spin–orbit coupling": {"equal_mean_free_paths": {"field along a": -235.0, "field along c": -5.41, "mean": -159.0}, "equal_relaxation_times": {"field along a": 401.0, "field along c": 729.0, "mean": 510.0}}}, "largest_change_of_a_component_with_finer_meshes_and_sheets_in_r²SCAN": {"equal_mean_free_paths": {"1e-10_m3_C": 0.47, "percent_of_the_largest_component": 0.2}, "equal_relaxation_times": {"1e-10_m3_C": 0.91, "percent_of_the_largest_component": 0.1}}}, "copper_calculated_likewise": {"Hall_coefficient_at_295_K_1e-10_m3_C": {"with_the_phonons'_scattering": {"r²SCAN": -0.399, "PBEsol": -0.389, "RPBE": -0.477}, "equal_mean_free_paths": {"r²SCAN": -0.357, "PBEsol": -0.358, "LAK": -0.35, "HSE06": -0.375}, "equal_relaxation_times": {"r²SCAN": -0.452, "PBEsol": -0.453, "LAK": -0.444, "HSE06": -0.472}}, "transverse_magnetoresistance_at_100_T_nm_percent": {"r²SCAN": 0.027, "PBEsol": 0.027, "LAK": 0.027, "HSE06": 0.028}}, "structure_in_r²SCAN": {"conventional_cell": {"lengths_A": [4.103, 4.103, 8.5133], "angles_deg": [90.0, 90.0, 120.0]}, "primitive_vectors_A": [[4.103, 0.0, 0.0], [-2.0515, 3.5533, 0.0], [0.0, 0.0, 8.5133]], "fractional_sites": [["Sr", 0.0, 0.0, 0.0], ["Sr", 0.0, 0.0, 0.5], ["Cu", 0.3333, 0.6667, 0.25], ["Cu", 0.6667, 0.3333, 0.75], ["P", 0.3333, 0.6667, 0.75], ["P", 0.6667, 0.3333, 0.25]]}, "notes_on_the_results": {"doubts": ["In r²SCAN and r²SCAN with spin–orbit coupling its Fermi surface is small, so a slight shift of its bands or slight doping could change these values greatly.", "It has a gap, or nearly one, in LAK and HSE06, so it may be no metal. A hybrid's coarse mesh can open a false gap.", "The mean Hall coefficient's sign depends on the scattering: r²SCAN's for equal paths is the opposite of that for equal times, and so may be wrong.", "In r²SCAN its bands' parts of the mean Hall coefficient for equal paths nearly cancel, so unequal scattering could change even its sign.", "In r²SCAN its ρλ differs 3.3-fold between directions, so a polycrystal's Hall coefficient can lie far from this mean."]}, "run_times": ["r²SCAN relaxation of the crystal, with a search for lower electronic states, in our DFT code (6 atoms): 94 s on 32 vCPUs (Intel Xeon).", "r²SCAN Fermi sheets at 295 K, with their orbits in a magnetic field, in our DFT code (6 atoms): 43 s on 16 vCPUs (Intel Xeon).", "r²SCAN Fermi sheets at 0 K, with their orbits in a magnetic field, in our DFT code, 2 runs (6 atoms): 15 to 16 s each on 16 vCPUs (AMD EPYC, Intel Xeon).", "PBEsol Fermi sheets at 295 K, with their orbits in a magnetic field, in our DFT code (6 atoms): 103 s on 16 vCPUs (Intel Xeon).", "PBEsol Fermi sheets at 0 K, with their orbits in a magnetic field, in our DFT code (6 atoms): 8 s on 16 vCPUs (AMD EPYC).", "LAK Fermi sheets at 295 K, with their orbits in a magnetic field, in our DFT code (6 atoms): 22 s on 16 vCPUs (AMD EPYC 9755).", "LAK Fermi sheets at 0 K, with their orbits in a magnetic field, in our DFT code (6 atoms): 13 s on 16 vCPUs (AMD EPYC).", "HSE06 Fermi sheets at 295 K, with their orbits in a magnetic field, in our DFT code (6 atoms): 69 s on 16 vCPUs (Intel Xeon).", "HSE06 Fermi sheets at 0 K, with their orbits in a magnetic field, in our DFT code (6 atoms): 19 s on 16 vCPUs (AMD EPYC).", "r²SCAN with spin–orbit coupling Fermi sheets at 295 K, with their orbits in a magnetic field, in our DFT code (6 atoms): 45 s on 16 vCPUs (AMD EPYC).", "r²SCAN with spin–orbit coupling Fermi sheets at 0 K, with their orbits in a magnetic field, in our DFT code (6 atoms): 24 s on 16 vCPUs (AMD EPYC)."]}